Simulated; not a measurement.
{"formula": "C21H16OS", "space_group": "P-1", "property": "Bader charges", "method": {"name": "r²SCAN+rVV10, with Bader's analysis of the density", "program": "our DFT code", "known_error": "In our tests on over 100 crystals, our DFT code's and VASP's mean charges of an element differed by 0.01 e in the median, and by about 0.3 e at most, in perchlorates, where our DFT code's match a calculation with all the electrons."}, "notes": ["Sites are numbered by element in the order of the structure's list, and are given only where an element's atoms differ by 0.05 e or more.", "A Bader charge is not an oxidation state: in a salt it's usually smaller, and in an alloy it also counts how the atoms share the space.", "Our own script averages the atoms' charges, and gives any maximum of the density on a bond between two like atoms of a non-metal or metalloid to those atoms.", "The remaining notes are on the crystal's structure and ground state.", "In a crystal of molecules, the gap in r²SCAN+rVV10 was typically 35 to 45% narrower than by G₀W₀ in our tests."], "structure": {"cell": {"a": 8.901, "b": 9.15, "c": 11.583, "alpha": 112.58, "beta": 94.06, "gamma": 113.94}, "sites": [["C", "2i", 0.002, 0.2474, 0.4933], ["C", "2i", 0.0434, 0.2285, 0.3765], ["C", "2i", 0.0938, 0.4123, 0.604], ["C", "2i", 0.0919, 0.7694, 0.3343], ["C", "2i", 0.1185, 0.8695, 0.4648], ["C", "2i", 0.1118, 0.2478, 0.1311], ["C", "2i", 0.163, 0.6551, 0.1287], ["C", "2i", 0.1644, 0.2292, 0.0185], ["C", "2i", 0.1703, 0.8014, 0.235], ["C", "2i", 0.1768, 0.375, 0.3737], ["C", "2i", 0.2251, 0.5605, 0.6049], ["C", "2i", 0.2298, 0.3579, 0.2534], ["C", "2i", 0.2361, 0.6788, 0.0314], ["C", "2i", 0.2533, 0.9724, 0.2415], ["C", "2i", 0.2652, 0.5391, 0.4879], ["C", "2i", 0.3178, 0.8486, 0.038], ["C", "2i", 0.3263, 0.9949, 0.1434], ["C", "2i", 0.3364, 0.3196, 0.0256], ["C", "2i", 0.4037, 0.0569, 0.6651], ["C", "2i", 0.4022, 0.4495, 0.2592], ["C", "2i", 0.4549, 0.4305, 0.1467], ["H", "2i", -0.0231, 0.1788, 0.1237], ["H", "2i", 0.0223, 0.9, 0.7095], ["H", "2i", 0.0695, 0.1451, 0.9253], ["H", "2i", 0.1009, 0.5229, 0.1233], ["H", "2i", 0.2267, 0.5632, 0.9495], ["H", "2i", 0.2591, 0.0868, 0.3222], ["H", "2i", 0.2932, 0.6867, 0.6924], ["H", "2i", 0.3305, 0.9871, 0.7161], ["H", "2i", 0.3665, 0.6524, 0.4837], ["H", "2i", 0.3733, 0.8666, 0.961], ["H", "2i", 0.3872, 0.1273, 0.1485], ["H", "2i", 0.3783, 0.3034, 0.9379], ["H", "2i", 0.4103, 0.4992, 0.8455], ["H", "2i", 0.4617, 0.9814, 0.6063], ["H", "2i", 0.4968, 0.5317, 0.3525], ["H", "2i", 0.5037, 0.1892, 0.7356], ["O", "2i", 0.038, 0.4028, 0.7085], ["S", "2i", 0.2702, 0.0924, 0.5646]], "relaxed_in": "r²SCAN+rVV10", "starting_structure": "a measured one from the Crystallography Open Database"}, "values": {"mean_charges_e": {"C": 0.01, "H": 0.06, "O": -1.15, "S": 0.1}, "charges_of_unlike_sites_e": {"C1": 0.01, "C2": -0.02, "C3": 0.45, "C4": 0.43, "C5": -0.12, "C6": -0.04, "C7": -0.04, "C8": -0.04, "C9": 0.0, "C10": 0.0, "C11": 0.02, "C12": -0.02, "C13": -0.03, "C14": -0.04, "C15": -0.03, "C16": -0.05, "C17": -0.04, "C18": -0.05, "C19": -0.13, "C20": -0.05, "C21": -0.05}, "mean_basin_volumes_Å3": {"C": 10.8, "H": 6.7, "O": 14.7, "S": 26.6}}, "ground_state": {"method": "r²SCAN+rVV10", "program": "our DFT code", "energy_above_hull_meV_per_atom": 174, "magnetic_order": "none"}, "notes_on_the_results": {"notes": ["The basins leave out 2% of the cell, where the density is under 0.001 electrons per bohr³."]}, "run_times": {"this_property": ["Our DFT code, r²SCAN+rVV10 single point with Bader charges (78 atoms, 60 k-points): 58 s on 16 vCPUs (AMD EPYC)."]}}